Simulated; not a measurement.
{"title": "Selective deposition: binding and first reactions of HfCp(OMe)₃ [(cyclopentadienyl)trimethoxohafnium] on hydroxylated monoclinic ZrO₂(-111), with 4.5 bridging OH per nm²", "notation": "A star marks what is bound to the surface. Cp is cyclopentadienyl and OMe is methoxo.", "series": [{"series": "Selective deposition: HfCp(OMe)₃ [(cyclopentadienyl)trimethoxohafnium] on each surface", "what_changes": "the surface"}, {"series": "Selective deposition: each precursor on hydroxylated monoclinic ZrO₂(-111), with 4.5 bridging OH per nm²", "what_changes": "the precursor"}], "method": {"slab": "The slab was cut from the bulk crystal, with 3 trilayers, of which the lowest is held. Water was split on it, at places that were sought with the learned potential PET-MAD and ranked in r²SCAN+rVV10. Its back has the same ending, which is held too. For this record DFT relaxed all but the 45 held atoms of the slab's 126 (Zr₃₆H₁₂O₇₈), in a periodic cell of 11.97 by 12.18 Å at 114° (1.33 nm²) that is 32.5 Å high.", "dft": "Plane-wave PAW DFT, with a cutoff of 540 eV (around which the plane waves fade out), the Γ point alone, Gaussian smearing of 0.01 eV and a dipole correction. Each gas is one molecule in a box, at the same cutoff. Structures were converged on r²SCAN+rVV10's own forces, to 0.03 eV/Å unless a doubt says otherwise, by our optimiser, in which a learned potential only chooses the next point. Each energy is then a single point with a search for lower electronic states, magnetic ones included. The values in HSE06-D3(BJ), optB88-vdW, rev-vdW-DF2 and ωB97M-V are such single points on r²SCAN+rVV10's structures, and not those methods' own minima or saddles.", "search_for_poses": "Poses of the whole molecule were proposed by the learned potential PET-MAD-S 1.6.0 and another learned potential, from 240 starts and by brief heating. DFT relaxed 7 of the lowest. The bound state is the lowest that stayed whole, of those and of the reactions' own starts, and a lower one may exist.", "search_for_reactions": "The sorts of reaction were chosen by rule, from the molecule's groups and the face's sites. Each was searched with the potential PET-MAD (PET-MAD-S 1.6, learned from r²SCAN without spin), with D3(BJ) added, from many docked starts at a few sites of each kind and from the lowest poses, by climbing from half-made bonds and by driving them. A second search with a learned potential proposed further paths. DFT followed the likeliest paths of the likeliest sorts, going by their tops and by how firmly their products are held. A product is its own path's, and a lower one may lie at another site. A saddle has a negative curvature in DFT, and was followed down on both sides. No barrier was searched for between the gas, the bound state and a path's own start. A lower path, or another reaction altogether, may exist.", "warnings": "The optimiser's points go through the program's interface for dynamics, which can warn of a trajectory's energy whenever the search jumps to an unrelated structure. A real change of electronic state at a given structure shows against its single point, and is then listed as a doubt.", "states": "All of these are r²SCAN+rVV10's, unless a key names another method. An atom's number is its place in the cell, and a bonded neighbour is any atom within about 1.3 times the sum of the covalent radii, which at a saddle can be a mere contact. Energies count from the surface before the step, with any arriving gas far away. An imaginary wavenumber is from DFT's curvature along a direction that the optimiser's model gave, so its size is a lower limit. A slab's gap and edges are those of the whole thin slab at its k-points, surface states and underside included, so they aren't the material's own. Where a molecule has no bound empty level, its LUMO is a state of its box. The dipole is the whole cell's, and is positive where its positive end is on top. Lists of vibrations hold the other atoms still, and so can give a smaller imaginary one. Positions are those of the molecule and the atoms that hold it, with the vacuum along +z."}, "known_errors": ["This method's transition states missed our check against measurements: r²SCAN+rVV10 put 18 of 19, mostly of small molecules on silicon and metals, lower against the gas than experiments do, and was off by 0.38 eV on average (76% of their mean size, or 3.7 decades in a rate at 250 °C), and rev-vdW-DF2 by 0.30 eV (59%). A second check judged r²SCAN+rVV10's mean errors by pass marks that we fixed beforehand. Its measurements are mostly of small molecules, and its desorptions mostly of weakly bound ones, near 200 K. The 55 free-energy barriers to desorption from metals were 22% off, mostly too high, which passes, but is no better than guessing one value for all (rev-vdW-DF2 was 30% off, mostly too low, and misses). Without Au and Ag r²SCAN+rVV10's error is 32%, which would miss. The 31 on bare oxides and graphite were 18% off, which passes (rev-vdW-DF2 was 29% off, and misses). The 20 prefactors of desorption were 1.5 decades off, mostly too high, which only just passes, but is no better than guessing one value for all. The 16 free-energy barriers to a first reaction on metals were 26% off, mostly too low, which misses (rev-vdW-DF2 was 26% off, mostly too low, and misses). The 14 free-energy barriers to a layer's decomposition on metals were 51% off, mostly too high, which misses, and is no better than guessing one value for all (rev-vdW-DF2 was 50% off, and misses). The worst was four times too high, in a perfect layer that left its fragments no free site, and 3 more layers gave no value. The 10 chances that a precursor reacts at a collision were 4.2 decades off, too high in 8, which misses, and is no better than guessing one value for all (rev-vdW-DF2 was 4.0 decades off, too high in 8, and misses). About half of those references are our estimates from the dose that saturates a face, whereas the calculation is for its best site. The 12 chances that H₂ or CH₄ reacts at a collision with a metal were 1.6 decades off, too high in 12, which passes (rev-vdW-DF2 was 1.0 decades off, too high in 10, and passes). The 43 full layers' densities were 27% off, which misses. On metals the outcome was right for 42 of 43 molecules that react on heating, and 18 of 27 that leave whole, which misses. Another 5 of its slowest cases hadn't ended. No rate was checked for a precursor of Mo, Ru or Hf, on a native oxide, or for any precursor on a layer.", "In r²SCAN+rVV10, 39 bound states moved by 0.02 eV on average (1% of the binding), and by 0.2 eV at most. The tops of 34 fastest reactions moved by 0.11 eV (11% of the barrier): four were lower by 0.1 to 0.5 eV, and three were higher, the worst by 0.8 and 1.2 eV. Once a slower reaction's top fell by 0.5 eV, which made it the fastest. Both searches share their potentials and their rules for sites, so they can miss the same path.", "Outside the rates, energies are electronic ones, extrapolated to no smearing, with no zero-point, thermal or entropy terms and no spin–orbit coupling. They hold for this slab and coverage, and the slab's size wasn't varied for this case.", "The face is one ideal slab, without steps, defects or impurities other than any that its description names, and it carries one such molecule in each cell.", "These are calculated steps on ideal slabs, and no forecast of whether or where a film grows, even where the methods agree. A rule that we built on such steps called 22 of 50 published cases of selective deposition rightly (44%), where always saying “no selectivity” gets 25."], "doubts": ["Some of these results are doubtful; see the notes after them."], "binding": {"value": {"quantity": "adsorption energy, which is negative where it binds. With its sign turned it's the barrier to desorption, if none lies in the way of adsorption", "eV": {"r²SCAN+rVV10": -3.55, "HSE06-D3(BJ)": -3.74, "optB88-vdW": -3.3, "rev-vdW-DF2": -2.98, "ωB97M-V": -3.74}, "agreement": "The slab's 5 methods with dispersion agree on the sign, and span 0.76 eV, or 21% of r²SCAN+rVV10's value."}, "relaxed_poses_above_the_lowest_in_r²SCAN+rVV10_eV": "0.00, 0.00, 0.03, 0.03, 0.04, 0.05, 0.17. These are the relaxations' own energies, before any search for a lower magnetic state.", "held_by": "2 bonds between its O and the face's Zr, 2 bonds between its Hf and the face's O and 1 hydrogen bond between its O and the face's H", "shortest_distances_Å": {"its O to the face's Zr": 2.21, "its Hf to the face's O": 2.19, "its O to the face's H": 1.53}, "its_most_stretched_bond": "Hf–O, by 9%", "states": {"the surface alone": {"bonded_neighbours_Å": {"Zr105": "O84 2.07, O85 2.14, O108 2.17, O112 2.18, O115 2.22, O110 2.27, O118 2.36", "O118": "H126 0.96, Zr98 2.19, Zr105 2.36"}, "bader_charges_e": {"Zr105": 2.7, "O118": -1.26}, "gap_eV": {"r²SCAN+rVV10": 4.43, "HSE06-D3(BJ)": 5.56}, "band_edges_from_the_vacuum_eV": {"r²SCAN+rVV10": {"highest_filled": -6.52, "lowest_empty": -2.09}, "HSE06-D3(BJ)": {"highest_filled": -7.22, "lowest_empty": -1.67}}, "dipole_e_Å": 0.0}, "the free molecule": {"bonded_neighbours_Å": {"Hf127": "O149 1.92, O144 1.92, O139 1.93, C131 2.51, C130 2.52, C132 2.52, C129 2.52, C128 2.52", "O139": "C138 1.39, Hf127 1.93"}, "bader_charges_e": {"Hf127": 2.53, "O139": -1.25}, "homo_lumo_gap_eV": {"r²SCAN+rVV10": 5.6, "HSE06-D3(BJ)": 6.09}}, "the bound molecule": {"bonded_neighbours_Å": {"Zr105": "O84 2.07, O110 2.10, O115 2.17, O112 2.18, O139 2.21, O85 2.21, O108 2.28", "O118": "H126 0.96, Zr98 2.15, Hf127 2.19", "Hf127": "O144 2.05, O149 2.09, O139 2.11, O118 2.19, O108 2.20, C131 2.57, C132 2.58, C130 2.59, C128 2.59, C129 2.62", "O139": "C138 1.42, Hf127 2.11, Zr105 2.21"}, "bader_charges_e": {"Zr105": 2.7, "O118": -1.29, "Hf127": 2.62, "O139": -1.25, "sum over the atoms from the gas": 0.01}, "gap_eV": {"r²SCAN+rVV10": 3.96, "HSE06-D3(BJ)": 4.91}, "dipole_e_Å": 0.21}}, "vibrations": {"method": "r²SCAN+rVV10, harmonic, with imaginary wavenumbers written as negative", "moving_atoms": "C8H16HfO5", "zero_point_energy_less_the_reactants_eV": 0.13, "wavenumbers_per_cm": [3866, 3241, 3229, 3223, 3214, 3201, 3096, 3093, 3064, 3058, 3006, 2998, 2997, 2993, 2946, 2763, 1514, 1501, 1499, 1497, 1488, 1479, 1476, 1472, 1467, 1458, 1454, 1404, 1402, 1286, 1206, 1198, 1181, 1172, 1166, 1165, 1163, 1160, 1112, 1094, 1082, 1060, 1049, 1045, 1035, 944, 909, 875, 865, 861, 841, 811, 810, 761, 629, 624, 549, 535, 503, 478, 454, 451, 415, 386, 354, 332, 325, 303, 290, 271, 262, 259, 246, 236, 228, 225, 200, 179, 164, 144, 122, 119, 116, 107, 105, 98, 93, 66, 58, 45]}, "positions_Å": "O84 0.44 10.20 13.19; O85 -2.36 11.00 13.54; Zr98 -3.60 9.44 14.35; Zr102 -1.07 6.96 14.56; Zr105 -0.54 11.07 14.79; O108 -1.49 9.05 15.23; O110 0.84 12.65 14.76; O112 -1.67 12.91 15.08; O115 1.22 10.12 15.65; O118 -3.62 9.03 16.46; H126 -4.46 9.14 16.90; Hf127 -1.64 8.97 17.42; C128 -2.63 10.12 19.51; C129 -3.55 9.09 19.21; C130 -2.90 7.85 19.39; C131 -1.59 8.12 19.85; C132 -1.43 9.51 19.93; H133 -2.83 11.18 19.45; H134 -4.58 9.23 18.91; H135 -3.34 6.88 19.22; H136 -0.84 7.38 20.10; H137 -0.52 10.02 20.22; C138 -0.78 12.04 17.71; O139 -1.22 10.96 16.89; H140 0.09 12.52 17.25; H141 -0.47 11.67 18.69; H142 -1.57 12.77 17.81; C143 1.31 8.25 18.47; O144 0.38 9.01 17.75; H145 2.33 8.60 18.24; H146 1.17 8.36 19.55; H147 1.25 7.19 18.22; C148 -1.21 5.78 17.56; O149 -1.27 6.99 16.82; H150 -2.19 5.29 17.55; H151 -0.92 5.97 18.59; H152 -0.47 5.11 17.11"}, "reactions": [{"sort": "exchange of its C₅H₅ with the face's O–H", "equation": "O–H* + HfCp(OMe)₃ → O–Hf(OMe)₃* + CpH", "reacting_bonds": {"where_the_path's_search_began": "at an OH bonded to two Zr, with that group's own hydrogen, from a start that also touches an O atom bonded to three Zr", "bonds_to_form": ["H125–C128", "Hf127–O119"], "bonds_to_break": ["O119–H125"], "pairs_that_the_search_drew_together": ["Hf127–O107"], "bonds_free_to_break_or_stay": ["Hf127–C128", "Hf127–C129", "Hf127–C130", "Hf127–C131", "Hf127–C132"]}, "outcome": "Two saddles were found on the path.", "values": [{"quantity": "barrier, from the bound molecule to the highest saddle", "eV": {"r²SCAN+rVV10": 0.88, "HSE06-D3(BJ)": 0.83, "optB88-vdW": 0.72, "rev-vdW-DF2": 0.73, "ωB97M-V": 1.13}, "agreement": "The slab's 5 methods with dispersion span 0.41 eV, or 47% of r²SCAN+rVV10's value."}, {"quantity": "energy of the highest saddle, from the reactants apart", "eV": {"r²SCAN+rVV10": -2.66, "HSE06-D3(BJ)": -2.91, "optB88-vdW": -2.58, "rev-vdW-DF2": -2.24, "ωB97M-V": -2.61}, "agreement": "The slab's 5 methods with dispersion agree on the sign, and span 0.67 eV, or 25% of r²SCAN+rVV10's value."}, {"quantity": "reaction energy with all the products on the surface, from the reactants apart", "eV": {"r²SCAN+rVV10": -3.23, "HSE06-D3(BJ)": -3.62, "optB88-vdW": -3.26, "rev-vdW-DF2": -2.86, "ωB97M-V": -3.4}, "agreement": "The slab's 5 methods with dispersion agree on the sign, and span 0.76 eV, or 24% of r²SCAN+rVV10's value."}, {"quantity": "reaction energy with the by-product in the gas, from the reactants apart", "eV": {"r²SCAN+rVV10": -2.55, "HSE06-D3(BJ)": -2.82, "optB88-vdW": -2.51, "rev-vdW-DF2": -2.26, "ωB97M-V": -2.67}, "agreement": "The slab's 5 methods with dispersion agree on the sign, and span 0.56 eV, or 22% of r²SCAN+rVV10's value."}, {"quantity": "desorption energy of the by-product, which includes the surface's relaxation afterwards, with no barrier searched for", "eV": {"r²SCAN+rVV10": 0.69, "HSE06-D3(BJ)": 0.81, "optB88-vdW": 0.75, "rev-vdW-DF2": 0.59, "ωB97M-V": 0.73}, "agreement": "The slab's 5 methods with dispersion agree on the sign, and span 0.22 eV, or 32% of r²SCAN+rVV10's value."}], "notes": ["Where two minima follow each other on the path, the saddle between them wasn't located. They can differ in conformation or in bonding."], "states": [{"state": "the path's start", "is": "a minimum", "energy_eV": -3.51, "lengths_Å": {"H125–C128": 2.85, "Hf127–O119": 2.22, "O119–H125": 0.96, "Hf127–O107": 2.14, "Hf127–C128": 2.58, "Hf127–C129": 2.58, "Hf127–C130": 2.58, "Hf127–C131": 2.6, "Hf127–C132": 2.63}, "bonded_neighbours_Å": {"O107": "Hf127 2.14, Zr100 2.18, Zr97 2.21, Zr103 2.43", "O119": "H125 0.96, Zr103 2.11, Hf127 2.22", "H125": "O119 0.96", "Hf127": "O149 2.07, O144 2.11, O107 2.14, O139 2.18, O119 2.22, C129 2.58, C130 2.58, C128 2.58, C131 2.60, C132 2.63", "C128": "H133 1.08, C129 1.41, C132 1.41, Hf127 2.58", "C129": "H134 1.08, C130 1.41, C128 1.41, Hf127 2.58", "C130": "H135 1.08, C129 1.41, C131 1.42, Hf127 2.58", "C131": "H136 1.08, C132 1.40, C130 1.42, Hf127 2.60", "C132": "H137 1.08, C131 1.40, C128 1.41, Hf127 2.63"}, "bader_charges_e": {"O107": -1.35, "O119": -1.27, "H125": 0.59, "Hf127": 2.61, "C128": -0.17, "C129": -0.14, "C130": -0.15, "C131": -0.16, "C132": -0.1, "sum over the atoms from the gas": -0.03}, "gap_eV": {"r²SCAN+rVV10": 3.84, "HSE06-D3(BJ)": 4.76}, "dipole_e_Å": 0.16, "other_bonds_since_the_reactants": "Zr97–O139 and Zr100–O144 formed, and Zr97–O119 parted"}, {"state": "saddle 1", "is": "a saddle", "energy_eV": -3.2, "lengths_Å": {"H125–C128": 2.51, "Hf127–O119": 2.15, "O119–H125": 0.96, "Hf127–O107": 2.12, "Hf127–C128": 3.1, "Hf127–C129": 2.57, "Hf127–C130": 2.46, "Hf127–C131": 2.93, "Hf127–C132": 3.31}, "angles_deg": {"O119–H125–C128": 111, "Hf127–C128–H125": 57, "H125–O119–Hf127": 119, "C128–Hf127–O119": 67, "C129–Hf127–O119": 94, "C130–Hf127–O119": 102, "C131–Hf127–O119": 76, "C132–Hf127–O119": 58}, "imaginary_wavenumber_per_cm": 76, "bonded_neighbours_Å": {"O107": "Hf127 2.12, Zr100 2.21, Zr97 2.21, Zr103 2.40", "O119": "H125 0.96, Zr103 2.14, Hf127 2.15", "H125": "O119 0.96", "Hf127": "O149 1.99, O144 2.10, O107 2.12, O139 2.14, O119 2.15, C130 2.46, C129 2.57", "C128": "H133 1.08, C132 1.40, C129 1.41", "C129": "H134 1.08, C128 1.41, C130 1.42, Hf127 2.57", "C130": "H135 1.08, C131 1.42, C129 1.42, Hf127 2.46", "C131": "H136 1.08, C132 1.40, C130 1.42", "C132": "H137 1.08, C131 1.40, C128 1.40"}, "bader_charges_e": {"O107": -1.36, "O119": -1.3, "H125": 0.6, "Hf127": 2.65, "C128": -0.1, "C129": -0.21, "C130": -0.24, "C131": -0.11, "C132": -0.06}, "gap_eV": {"r²SCAN+rVV10": 3.37, "HSE06-D3(BJ)": 4.21}, "dipole_e_Å": -0.05, "other_bonds_since_the_reactants": "Zr97–O139 and Zr100–O144 formed, and Zr97–O119 parted"}, {"state": "intermediate 1", "is": "a minimum", "energy_eV": -3.25, "lengths_Å": {"H125–C128": 2.27, "Hf127–O119": 2.1, "O119–H125": 0.97, "Hf127–O107": 2.11, "Hf127–C128": 3.41, "Hf127–C129": 2.63, "Hf127–C130": 2.46, "Hf127–C131": 3.2, "Hf127–C132": 3.7}, "other_bonds_since_the_reactants": "Zr97–O139 and Zr100–O144 formed, and Zr97–O119 parted"}, {"state": "intermediate 2", "is": "a minimum", "energy_eV": -3.22, "lengths_Å": {"H125–C128": 2.03, "Hf127–O119": 2.08, "O119–H125": 0.98, "Hf127–O107": 2.12, "Hf127–C128": 3.75, "Hf127–C129": 2.93, "Hf127–C130": 2.49, "Hf127–C131": 3.29, "Hf127–C132": 3.94}, "other_bonds_since_the_reactants": "Zr97–O139 and Zr100–O144 formed, and Zr97–O119 parted"}, {"state": "saddle 2", "is": "a saddle", "energy_eV": -2.66, "lengths_Å": {"H125–C128": 1.32, "Hf127–O119": 1.99, "O119–H125": 1.34, "Hf127–O107": 2.09, "Hf127–C128": 3.66, "Hf127–C129": 3.01, "Hf127–C130": 2.91, "Hf127–C131": 3.66, "Hf127–C132": 4.07}, "angles_deg": {"O119–H125–C128": 163, "Hf127–C128–H125": 40, "H125–O119–Hf127": 113, "C128–Hf127–O119": 44, "C129–Hf127–O119": 65, "C130–Hf127–O119": 80, "C131–Hf127–O119": 68, "C132–Hf127–O119": 49}, "imaginary_wavenumber_per_cm": 987, "bonded_neighbours_Å": {"O107": "Hf127 2.09, Zr100 2.20, Zr97 2.24, Zr103 2.38", "O119": "Hf127 1.99, Zr103 2.09", "H125": "C128 1.32", "Hf127": "O149 1.97, O119 1.99, O144 2.08, O107 2.09, O139 2.11", "C128": "H133 1.08, H125 1.32, C129 1.44, C132 1.45", "C129": "H134 1.08, C130 1.38, C128 1.44", "C130": "H135 1.08, C129 1.38, C131 1.44", "C131": "H136 1.08, C132 1.38, C130 1.44", "C132": "H137 1.08, C131 1.38, C128 1.45"}, "bader_charges_e": {"O107": -1.36, "O119": -1.26, "H125": 0.41, "Hf127": 2.63, "C128": -0.18, "C129": -0.09, "C130": -0.16, "C131": -0.09, "C132": -0.07}, "gap_eV": {"r²SCAN+rVV10": 3.54, "HSE06-D3(BJ)": 4.39}, "dipole_e_Å": -0.02, "other_bonds_since_the_reactants": "Zr97–O139 and Zr100–O144 formed, and Zr97–O119 parted"}, {"state": "the path's end", "is": "a minimum", "energy_eV": -3.23, "lengths_Å": {"H125–C128": 1.1, "Hf127–O119": 1.91, "O119–H125": 2.41, "Hf127–O107": 2.11, "Hf127–C128": 4.35, "Hf127–C129": 3.69, "Hf127–C130": 4.09, "Hf127–C131": 4.92, "Hf127–C132": 5.06}, "bonded_neighbours_Å": {"O107": "Hf127 2.11, Zr100 2.19, Zr97 2.21, Zr103 2.37", "O119": "Hf127 1.91, Zr103 2.04", "H125": "C128 1.10", "Hf127": "O119 1.91, O149 1.94, O139 2.07, O144 2.08, O107 2.11", "C128": "H133 1.10, H125 1.10, C129 1.49, C132 1.50", "C129": "H134 1.08, C130 1.35, C128 1.49", "C130": "H135 1.08, C129 1.35, C131 1.46", "C131": "H136 1.08, C132 1.35, C130 1.46", "C132": "H137 1.08, C131 1.35, C128 1.50"}, "bader_charges_e": {"O107": -1.37, "O119": -1.24, "H125": 0.09, "Hf127": 2.63, "C128": 0.0, "C129": -0.06, "C130": -0.06, "C131": -0.06, "C132": -0.08}, "gap_eV": {"r²SCAN+rVV10": 3.84, "HSE06-D3(BJ)": 4.68}, "dipole_e_Å": 0.28, "other_bonds_since_the_reactants": "Zr97–O139 and Zr100–O144 formed, and Zr97–O119 parted"}, {"state": "the surface after the step", "is": "a minimum", "lengths_Å": {"Hf127–O119": 1.91, "Hf127–O107": 2.11}, "bonded_neighbours_Å": {"O107": "Hf127 2.11, Zr100 2.19, Zr97 2.20, Zr103 2.37", "O119": "Hf127 1.91, Zr103 2.04", "Hf127": "O119 1.91, O149 1.94, O139 2.06, O144 2.08, O107 2.11"}, "bader_charges_e": {"O107": -1.37, "O119": -1.24, "Hf127": 2.63}, "gap_eV": {"r²SCAN+rVV10": 4.45, "HSE06-D3(BJ)": 5.56}, "band_edges_from_the_vacuum_eV": {"r²SCAN+rVV10": {"highest_filled": -6.21, "lowest_empty": -1.76}, "HSE06-D3(BJ)": {"highest_filled": -6.93, "lowest_empty": -1.37}}, "dipole_e_Å": 0.24, "other_bonds_since_the_reactants": "Zr97–O139 and Zr100–O144 formed, and Zr97–O119 parted"}, {"state": "the leaving gas", "is": "a molecule of C₅H₆", "lengths_Å": {"H125–C128": 1.1}, "bonded_neighbours_Å": {"H125": "C128 1.10", "C128": "H133 1.10, H125 1.10, C132 1.50, C129 1.50", "C129": "H134 1.08, C130 1.35, C128 1.50", "C130": "H135 1.08, C129 1.35, C131 1.46", "C131": "H136 1.08, C132 1.35, C130 1.46", "C132": "H137 1.08, C131 1.35, C128 1.50"}, "bader_charges_e": {"H125": 0.03, "C128": 0.02, "C129": -0.05, "C130": -0.04, "C131": -0.04, "C132": -0.05}, "homo_lumo_gap_eV": {"r²SCAN+rVV10": 4.15, "HSE06-D3(BJ)": 5.0}}], "vibrations_at_its_top": {"method": "r²SCAN+rVV10, harmonic, with imaginary wavenumbers written as negative", "moving_atoms": "C8H15HfO5", "zero_point_energy_less_the_reactants_eV": -0.05, "wavenumbers_per_cm": [3221, 3204, 3192, 3172, 3165, 3087, 3073, 3054, 3050, 3031, 2996, 2983, 2980, 2948, 1514, 1506, 1501, 1495, 1492, 1484, 1477, 1475, 1467, 1455, 1453, 1408, 1371, 1349, 1276, 1186, 1184, 1182, 1175, 1173, 1172, 1134, 1124, 1119, 1083, 1069, 1065, 1046, 1021, 994, 943, 916, 866, 846, 837, 767, 760, 692, 626, 616, 576, 543, 494, 489, 478, 461, 415, 341, 331, 314, 274, 257, 247, 237, 222, 205, 199, 194, 187, 177, 148, 135, 126, 113, 106, 92, 70, 66, 64, 50, 44, -25, -993]}, "positions_Å": {"saddle 2": "Zr97 7.67 2.05 14.30; Zr100 10.25 -0.46 14.50; Zr103 10.77 3.71 14.83; O107 9.72 1.59 15.08; O119 10.31 3.51 16.86; H125 11.01 3.99 17.90; Hf127 9.65 1.67 17.17; C128 11.68 4.08 19.03; C129 10.99 2.92 19.55; C130 11.72 1.80 19.21; C131 12.96 2.22 18.62; C132 12.96 3.59 18.55; H133 11.52 5.09 19.39; H134 10.03 2.94 20.04; H135 11.46 0.78 19.47; H136 13.76 1.56 18.30; H137 13.75 4.22 18.14; C138 6.69 2.72 17.29; O139 7.71 2.12 16.49; H140 6.59 3.78 17.02; H141 6.96 2.64 18.35; H142 5.74 2.21 17.12; C143 10.78 -1.24 17.64; O144 10.51 -0.18 16.74; H145 11.85 -1.46 17.63; H146 10.47 -0.98 18.65; H147 10.23 -2.14 17.34; C148 7.74 0.05 19.08; O149 8.74 0.98 18.78; H150 7.58 -0.01 20.16; H151 8.00 -0.95 18.71; H152 6.78 0.33 18.62", "the surface after the step": "Zr97 7.66 2.04 14.27; Zr100 10.25 -0.45 14.50; Zr103 10.76 3.70 14.86; O107 9.68 1.60 15.02; O119 10.33 3.44 16.84; Hf127 9.57 1.72 17.12; C138 6.55 2.44 17.33; O139 7.61 1.93 16.52; H140 6.40 3.50 17.11; H141 6.80 2.33 18.39; H142 5.63 1.89 17.12; C143 10.85 -1.12 17.67; O144 10.50 -0.11 16.75; H145 11.89 -1.42 17.52; H146 10.73 -0.76 18.70; H147 10.21 -1.99 17.53; C148 9.02 1.24 20.37; O149 9.27 1.46 19.02; H150 9.57 1.96 20.99; H151 9.33 0.23 20.67; H152 7.96 1.34 20.60"}}, {"sort": "exchange of its OMe with the face's O–H", "equation": "O–H* + HfCp(OMe)₃ → O–Hf(C₅H₅)(OMe)₂* + MeOH", "outcome": "All the structures that it had calculated, on any proposed path, were then linked to their near neighbours. The top that is given is the highest structure on the lowest such chain from the whole molecule to a product of this sort, perhaps at another site. That product is the one given on the surface. Any doubts or notes on a saddle or a path are the first search's. The by-product was then taken away and the rest relaxed by DFT, with no saddle for its leaving searched for.", "doubts": ["Its top is the highest structure on the lowest way through all that DFT's search calculated, and may be no true saddle."], "values": [{"quantity": "barrier, from the bound molecule to the approximate top", "eV": {"r²SCAN+rVV10": 0.9, "HSE06-D3(BJ)": 0.91, "optB88-vdW": 0.82, "rev-vdW-DF2": 0.82, "ωB97M-V": 0.92}, "agreement": "The slab's 5 methods with dispersion span 0.10 eV, or 11% of r²SCAN+rVV10's value."}, {"quantity": "energy of the approximate top, from the reactants apart", "eV": {"r²SCAN+rVV10": -2.65, "HSE06-D3(BJ)": -2.84, "optB88-vdW": -2.48, "rev-vdW-DF2": -2.15, "ωB97M-V": -2.83}, "agreement": "The slab's 5 methods with dispersion agree on the sign, and span 0.69 eV, or 26% of r²SCAN+rVV10's value."}, {"quantity": "reaction energy with all the products on the surface, from the reactants apart", "eV": {"r²SCAN+rVV10": -3.58, "HSE06-D3(BJ)": -3.77, "optB88-vdW": -3.36, "rev-vdW-DF2": -3.03, "ωB97M-V": -3.76}, "agreement": "The slab's 5 methods with dispersion agree on the sign, and span 0.74 eV, or 21% of r²SCAN+rVV10's value."}, {"quantity": "reaction energy with the by-product in the gas, from the reactants apart", "eV": {"r²SCAN+rVV10": -2.56, "HSE06-D3(BJ)": -2.84, "optB88-vdW": -2.39, "rev-vdW-DF2": -2.16, "ωB97M-V": -2.75}, "agreement": "The slab's 5 methods with dispersion agree on the sign, and span 0.68 eV, or 27% of r²SCAN+rVV10's value."}, {"quantity": "desorption energy of the by-product, which includes the surface's relaxation afterwards, with no barrier searched for", "eV": {"r²SCAN+rVV10": 1.01, "HSE06-D3(BJ)": 0.92, "optB88-vdW": 0.98, "rev-vdW-DF2": 0.87, "ωB97M-V": 1.01}, "agreement": "The slab's 5 methods with dispersion agree on the sign, and span 0.14 eV, or 14% of r²SCAN+rVV10's value."}], "states": [{"state": "the approximate top", "lengths_Å": {"H125–O139": 2.25, "Hf127–O119": 2.06, "O119–H125": 0.96, "Hf127–O107": 2.1, "Hf127–O139": 2.98}, "bonded_neighbours_Å": {"O107": "Hf127 2.10, Zr103 2.28, Zr97 2.29, Zr100 2.29", "O119": "H125 0.96, Hf127 2.06, Zr97 2.25", "H125": "O119 0.96", "Hf127": "O119 2.06, O149 2.08, O144 2.09, O107 2.10, C128 2.55, C132 2.55, C129 2.56, C131 2.57, C130 2.57", "O139": "H121 1.01, C138 1.42"}, "bader_charges_e": {"O107": -1.36, "O119": -1.28, "H125": 0.61, "Hf127": 2.58, "O139": -1.22}, "gap_eV": {"r²SCAN+rVV10": 4.35, "HSE06-D3(BJ)": 5.42}, "dipole_e_Å": 0.41}, {"state": "the products together on the surface", "bonded_neighbours_Å": {"O107": "Hf127 2.11, Zr103 2.24, Zr100 2.25, Zr97 2.31", "O119": "Hf127 1.95, Zr97 2.10", "H125": "O139 1.00", "Hf127": "O119 1.95, O149 2.09, O144 2.10, O107 2.11, C129 2.55, C132 2.56, C128 2.57, C130 2.57, C131 2.58", "O139": "H125 1.00, C138 1.42, Zr105 2.43"}, "bader_charges_e": {"O107": -1.36, "O119": -1.29, "H125": 0.63, "Hf127": 2.53, "O139": -1.2}, "gap_eV": {"r²SCAN+rVV10": 4.4, "HSE06-D3(BJ)": 5.35}, "dipole_e_Å": 0.36}, {"state": "the product without its by-product", "bonded_neighbours_Å": {"O107": "Hf127 2.13, Zr103 2.22, Zr100 2.22, Zr97 2.34", "O119": "Hf127 1.93, Zr97 2.04", "Hf127": "O119 1.93, O149 2.09, O144 2.10, O107 2.13, C129 2.54, C132 2.55, C128 2.56, C130 2.57, C131 2.58"}, "bader_charges_e": {"O107": -1.36, "O119": -1.26, "Hf127": 2.52}, "gap_eV": {"r²SCAN+rVV10": 4.12, "HSE06-D3(BJ)": 5.05}, "dipole_e_Å": 0.19}]}, {"sort": "scission of its Hf–OMe bond", "equation": "HfCp(OMe)₃ → Hf(C₅H₅)(OMe)₂* + OMe*", "outcome": "All the structures that it had calculated, on any proposed path, were then linked to their near neighbours. The top that is given is the highest structure on the lowest such chain from the whole molecule to a product of this sort, perhaps at another site. That product is the one given on the surface. Any doubts or notes on a saddle or a path are the first search's.", "doubts": ["Its top is the highest structure on the lowest way through all that DFT's search calculated, and may be no true saddle."], "values": [{"quantity": "barrier, from the bound molecule to the approximate top", "eV": {"r²SCAN+rVV10": 0.9, "HSE06-D3(BJ)": 0.91, "optB88-vdW": 0.82, "rev-vdW-DF2": 0.82, "ωB97M-V": 0.92}, "agreement": "The slab's 5 methods with dispersion span 0.10 eV, or 11% of r²SCAN+rVV10's value."}, {"quantity": "energy of the approximate top, from the reactants apart", "eV": {"r²SCAN+rVV10": -2.65, "HSE06-D3(BJ)": -2.84, "optB88-vdW": -2.48, "rev-vdW-DF2": -2.15, "ωB97M-V": -2.83}, "agreement": "The slab's 5 methods with dispersion agree on the sign, and span 0.69 eV, or 26% of r²SCAN+rVV10's value."}, {"quantity": "reaction energy with all the products on the surface, from the reactants apart", "eV": {"r²SCAN+rVV10": -3.41, "HSE06-D3(BJ)": -3.6, "optB88-vdW": -3.2, "rev-vdW-DF2": -2.87, "ωB97M-V": -3.59}, "agreement": "The slab's 5 methods with dispersion agree on the sign, and span 0.73 eV, or 21% of r²SCAN+rVV10's value."}], "states": [{"state": "the approximate top", "lengths_Å": {"Hf127–O107": 2.1, "O139–Zr105": 4.15, "Hf127–O139": 2.98}, "bonded_neighbours_Å": {"Zr105": "O115 2.06, O84 2.07, O108 2.18, O110 2.20, O85 2.20, O112 2.25, O118 2.46", "O107": "Hf127 2.10, Zr103 2.28, Zr97 2.29, Zr100 2.29", "Hf127": "O119 2.06, O149 2.08, O144 2.09, O107 2.10, C128 2.55, C132 2.55, C129 2.56, C131 2.57, C130 2.57", "O139": "H121 1.01, C138 1.42"}, "bader_charges_e": {"Zr105": 2.69, "O107": -1.36, "Hf127": 2.58, "O139": -1.22}, "gap_eV": {"r²SCAN+rVV10": 4.35, "HSE06-D3(BJ)": 5.42}, "dipole_e_Å": 0.41}, {"state": "the products together on the surface", "bonded_neighbours_Å": {"Zr105": "8 O at 2.15 to 2.44", "O107": "Hf127 2.09, Zr103 2.27, Zr97 2.30, Zr100 2.30", "Hf127": "O119 2.03, O149 2.06, O144 2.08, O107 2.09, C132 2.53, C129 2.54, C128 2.55, C130 2.55, C131 2.55", "O139": "C138 1.40, Zr105 2.15"}, "bader_charges_e": {"Zr105": 2.73, "O107": -1.36, "Hf127": 2.55, "O139": -1.23}, "gap_eV": {"r²SCAN+rVV10": 4.04, "HSE06-D3(BJ)": 5.19}, "dipole_e_Å": 0.43}]}], "rates": {"about": "Rates are by transition-state theory, from each named method's energies on r²SCAN+rVV10's structures, with a value for each temperature. The spread is the range of the methods' logarithms. rev-vdW-DF2 and optB88-vdW are close kin, so their agreement shows little. Gases are ideal, with their translation, rigid rotation, symmetry number and spin. Calculated vibrations are r²SCAN+rVV10's harmonic ones, of the whole molecule and of the surface's light atoms that it engages. A small imaginary one counts as real, and any under 50 cm⁻¹ is raised to that. Every site is taken to cover 0.2 nm², to match the calculated one, to ignore its neighbours and to trap each molecule that strikes it while it's empty. Desorption follows from that by detailed balance. “At once” marks a constant over kT/h, about 10¹³ s⁻¹, where this theory fails and no spread is given. A reaction's rate is how fast an unreacted site is converted for good, if that were its only reaction. A product can fall back until its by-product leaves, or until a further step uses it up, which is assumed to take a second. Only the time that a site spends unreacted is counted, so a rate can exceed that step's. The rate includes the wait for a molecule, so it can't exceed the collisions, and methods that all reach that limit may still differ on the barrier. Tunnelling, other conformers and a weakly bound molecule's free gliding are left out, so the spread isn't the whole error. These are single steps on an ideal face, and not rates of growth.", "celsius": [150, 250, 350, 450], "gas_pressure_Pa": 10, "log10_collisions_with_a_site_per_second": [4.1, 4.1, 4.1, 4.0], "the_whole_molecule": {"vibrations": "calculated", "entropy_of_adsorption_J_per_mol_K_at_250_C_and_1_bar": -305, "desorption": {"log10_prefactor_per_second_at_250_C": 23.8, "arrhenius_activation_energy_eV_at_250_C": {"r²SCAN+rVV10": 3.44, "rev-vdW-DF2": 2.87, "optB88-vdW": 3.19, "HSE06-D3(BJ)": 3.63, "ωB97M-V": 3.63}, "log10_rate_constant_per_second": {"r²SCAN+rVV10": [-17.1, -9.3, -4.0, -0.2], "rev-vdW-DF2": [-10.3, -3.8, 0.7, 3.8], "optB88-vdW": [-14.2, -6.9, -2.0, 1.5], "HSE06-D3(BJ)": [-19.5, -11.2, -5.6, -1.5], "ωB97M-V": [-19.4, -11.1, -5.5, -1.5], "spread": [9.2, 7.4, 6.3, 5.3]}}, "log10_share_of_sites_taken_if_it_did_not_react": {"r²SCAN+rVV10": [0.0, 0.0, 0.0, 0.0], "rev-vdW-DF2": [0.0, 0.0, 0.0, -0.2], "optB88-vdW": [0.0, 0.0, 0.0, 0.0], "HSE06-D3(BJ)": [0.0, 0.0, 0.0, 0.0], "ωB97M-V": [0.0, 0.0, 0.0, 0.0], "spread": [0.0, 0.0, 0.0, 0.2]}}, "reactions": [{"equation": "O–H* + HfCp(OMe)₃ → O–Hf(OMe)₃* + CpH", "vibrations": "calculated", "over_its_transition_state_from_the_bound_molecule": {"log10_prefactor_per_second_at_250_C": 14.3, "arrhenius_activation_energy_eV_at_250_C": {"r²SCAN+rVV10": 0.75, "rev-vdW-DF2": 0.6, "optB88-vdW": 0.59, "HSE06-D3(BJ)": 0.7, "ωB97M-V": 1.0}, "log10_rate_constant_per_second": {"r²SCAN+rVV10": [5.4, 7.1, 8.3, 9.1], "rev-vdW-DF2": [7.1, 8.5, 9.5, 10.1], "optB88-vdW": [7.3, 8.6, 9.5, 10.2], "HSE06-D3(BJ)": [6.0, 7.6, 8.7, 9.5], "ωB97M-V": [2.5, 4.7, 6.3, 7.4], "spread": [4.8, 3.9, 3.2, 2.8]}}, "log10_reverse_rate_constant_per_second": {"r²SCAN+rVV10": [5.4, 6.4, 7.1, 7.6], "rev-vdW-DF2": [4.8, 6.0, 6.7, 7.3], "optB88-vdW": [4.1, 5.3, 6.2, 6.9], "HSE06-D3(BJ)": [3.7, 5.0, 6.0, 6.6], "ωB97M-V": [2.8, 4.3, 5.4, 6.1], "spread": [2.6, 2.1, 1.7, 1.5]}, "desorption_of_its_by_product": {"log10_prefactor_per_second_at_250_C": 15.9, "arrhenius_activation_energy_eV_at_250_C": {"r²SCAN+rVV10": 0.58, "rev-vdW-DF2": 0.49, "optB88-vdW": 0.64, "HSE06-D3(BJ)": 0.7, "ωB97M-V": 0.62}, "log10_rate_constant_per_second": {"r²SCAN+rVV10": [9.0, 10.3, 11.2, 11.8], "rev-vdW-DF2": [10.1, 11.2, 12.0, 12.5], "optB88-vdW": [8.2, 9.7, 10.7, 11.4], "HSE06-D3(BJ)": [7.6, 9.2, 10.2, 11.0], "ωB97M-V": [8.5, 9.9, 10.9, 11.5], "spread": [2.5, 2.0, 1.8, 1.5]}}, "log10_chance_that_a_colliding_molecule_reacts_before_it_leaves": {"r²SCAN+rVV10": [0.0, 0.0, 0.0, 0.0], "rev-vdW-DF2": [0.0, 0.0, 0.0, 0.0], "optB88-vdW": [0.0, 0.0, 0.0, 0.0], "HSE06-D3(BJ)": [0.0, 0.0, 0.0, 0.0], "ωB97M-V": [0.0, 0.0, 0.0, 0.0], "spread": [0.0, 0.0, 0.0, 0.0]}, "log10_rate_per_site_per_second_if_it_were_the_only_reaction": {"r²SCAN+rVV10": [4.1, 4.1, 4.1, 4.0], "rev-vdW-DF2": [4.1, 4.1, 4.1, 4.0], "optB88-vdW": [4.1, 4.1, 4.1, 4.0], "HSE06-D3(BJ)": [4.1, 4.1, 4.1, 4.0], "ωB97M-V": [2.5, 4.0, 4.1, 4.0], "spread": [1.6, 0.1, 0.0, 0.0]}}, {"equation": "O–H* + HfCp(OMe)₃ → O–Hf(C₅H₅)(OMe)₂* + MeOH", "note": "An approximate top stands in for its transition state, so its rate is rough.", "vibrations": "calculated", "over_its_transition_state_from_the_bound_molecule": {"log10_prefactor_per_second_at_250_C": 12.1, "log10_rate_constant_per_second": {"r²SCAN+rVV10": [1.0, 3.1, 4.6, 5.6], "rev-vdW-DF2": [1.9, 3.9, 5.2, 6.1], "optB88-vdW": [1.9, 3.9, 5.2, 6.1], "HSE06-D3(BJ)": [0.9, 3.0, 4.5, 5.5], "ωB97M-V": [0.8, 2.9, 4.4, 5.5], "spread": [1.1, 1.0, 0.8, 0.6]}}, "log10_rate_per_site_per_second_if_it_were_the_only_reaction": {"r²SCAN+rVV10": [1.0, 3.1, 3.9, 4.0], "rev-vdW-DF2": [1.9, 3.7, 4.0, 4.0], "optB88-vdW": [1.9, 3.7, 4.0, 4.0], "HSE06-D3(BJ)": [0.9, 3.0, 3.9, 4.0], "ωB97M-V": [0.8, 2.9, 3.9, 4.0], "spread": [1.1, 0.8, 0.1, 0.0]}}, {"equation": "HfCp(OMe)₃ → Hf(C₅H₅)(OMe)₂* + OMe*", "note": "An approximate top stands in for its transition state, so its rate is rough. By r²SCAN+rVV10 at 150 °C its product mostly falls back, so its rate rests on the assumed further step, and would be higher if that is quicker.", "vibrations": "calculated", "over_its_transition_state_from_the_bound_molecule": {"log10_prefactor_per_second_at_250_C": 12.1, "log10_rate_constant_per_second": {"r²SCAN+rVV10": [1.0, 3.1, 4.6, 5.6], "rev-vdW-DF2": [1.9, 3.9, 5.2, 6.1], "optB88-vdW": [1.9, 3.9, 5.2, 6.1], "HSE06-D3(BJ)": [0.9, 3.0, 4.5, 5.5], "ωB97M-V": [0.8, 2.9, 4.4, 5.5], "spread": [1.1, 1.0, 0.8, 0.6]}}, "log10_rate_per_site_per_second_if_it_were_the_only_reaction": {"r²SCAN+rVV10": [-1.7, -1.4, -1.2, -1.0], "rev-vdW-DF2": [-1.3, -1.1, -0.9, -1.0], "optB88-vdW": [-1.3, -1.0, -0.9, -0.8], "HSE06-D3(BJ)": [-1.8, -1.4, -1.2, -1.0], "ωB97M-V": [-1.9, -1.5, -1.3, -1.1], "spread": [0.6, 0.5, 0.4, 0.3]}}]}, "notes_on_the_results": {"doubts": ["Every OH bridges two Zr, whereas half of those on the like face of HfO₂ are terminal, so the two differ in their sites as well as their cation.", "The face has rearranged under the bound molecule, in that 1 of its Zr–O bonds parted. The binding includes that, and no barrier to it was searched for."]}, "run_times": ["placing of the adsorbate's starts, by geometry alone: 8 s on 4 vCPUs (Intel Xeon).", "relaxations with a learned potential, and not DFT, 2 runs (152 atoms): 2 to 61 s each on one shared H100.", "anneals by molecular dynamics, and relaxations with a learned potential, and not DFT, 4 runs (141 to 152 atoms): 17 to 49 s each on one shared H100.", "search for poses with the learned potential PET-MAD-S 1.6.0 and D3 (152 atoms): 2,689 s on 16 vCPUs (AMD EPYC).", "r²SCAN+rVV10 relaxation, with the learned potential PET-MAD choosing the steps, 21 runs (126 to 152 atoms): 37 to 498 s each on 16 vCPUs (AMD EPYC, Intel Xeon).", "r²SCAN+rVV10 single point, with a search for lower electronic states, 28 runs (126 to 152 atoms): 90 to 637 s each on 16 vCPUs (AMD EPYC, Intel Xeon).", "r²SCAN+rVV10 relaxation of a molecule in the DFT code, with the learned potential PET-MAD choosing the steps (26 atoms): 70 s on 16 vCPUs (AMD EPYC).", "r²SCAN+rVV10 single point of a molecule in the DFT code, with a search for lower electronic states (26 atoms): 55 s on 16 vCPUs (AMD EPYC).", "search for the step's paths with the learned potential PET-MAD and D3(BJ), 3 runs (152 atoms): 4,111 to 6,682 s each on 32 vCPUs (AMD EPYC).", "first guesses at the step's saddles with the learned potential PET-MAD and D3(BJ), 3 runs (152 atoms): 508 to 539 s each on 16 vCPUs (Intel Xeon).", "searches for saddles and their ends with a learned potential, and not DFT, 9 runs (152 atoms): 40 to 311 s each on one shared H100.", "turning groups about their bonds, with no energies, 3 runs: 3 s each on 4 vCPUs (Intel Xeon).", "checks of the proposed structures with the learned potential PET-MAD and D3(BJ), 3 runs (152 atoms): 354 to 2,651 s each on 8 vCPUs (Intel Xeon).", "r²SCAN+rVV10 search for saddles and their ends in the DFT code, with the learned potential PET-MAD choosing the steps, 3 runs (152 atoms): 929 to 6,766 s each on 32 vCPUs (Intel Xeon).", "r²SCAN+rVV10 relaxation of a molecule in the DFT code, with the learned potential PET-MAD choosing the steps, 2 runs (6 to 11 atoms): 114 to 158 s each on 8 vCPUs (Intel Xeon).", "r²SCAN+rVV10 single point of a molecule in the DFT code, with a search for lower electronic states, 2 runs (6 to 11 atoms): 55 to 77 s each on 8 vCPUs (AMD EPYC, Intel Xeon).", "rev-vdW-DF2 single point of a molecule in the DFT code, with a search for lower electronic states (26 atoms): 46 s on 16 vCPUs (AMD EPYC).", "optB88-vdW single point of a molecule in the DFT code, with a search for lower electronic states (26 atoms): 306 s on 16 vCPUs (Intel Xeon).", "HSE06-D3(BJ) single point of a molecule in the DFT code, with a search for lower electronic states (26 atoms): 15 s on one H100.", "ωB97M-V single point of a molecule in the DFT code, with a search for lower electronic states (26 atoms): 24 s on one H100.", "rev-vdW-DF2 single point of a molecule in the DFT code, with a search for lower electronic states, 2 runs (6 to 11 atoms): 15 to 47 s each on 8 vCPUs (AMD EPYC, Intel Xeon).", "optB88-vdW single point of a molecule in the DFT code, with a search for lower electronic states, 2 runs (6 to 11 atoms): 12 to 49 s each on 8 vCPUs (AMD EPYC, Intel Xeon).", "HSE06-D3(BJ) single point of a molecule in the DFT code, with a search for lower electronic states, 2 runs (6 to 11 atoms): 14 to 59 s each on 8 vCPUs (AMD EPYC, Intel Xeon).", "ωB97M-V single point of a molecule in the DFT code, with a search for lower electronic states, 2 runs (6 to 11 atoms): 32 to 163 s each on 8 vCPUs (AMD EPYC, Intel Xeon).", "rev-vdW-DF2 single point, with a search for lower electronic states, 6 runs (126 to 152 atoms): 56 to 280 s each on 16 vCPUs (AMD EPYC, Intel Xeon).", "optB88-vdW single point, with a search for lower electronic states, 6 runs (126 to 152 atoms): 43 to 92 s each on 16 vCPUs (AMD EPYC).", "HSE06-D3(BJ) single point, with a search for lower electronic states (126 atoms): 21 s on one H200.", "ωB97M-V single point, with a search for lower electronic states (126 atoms): 56 s on one H200.", "rev-vdW-DF2 single points on 4 structures in the DFT code, with a search for lower electronic states (152 atoms): 889 s on 16 vCPUs (Intel Xeon).", "optB88-vdW single points on 4 structures in the DFT code, with a search for lower electronic states (152 atoms): 787 s on 16 vCPUs (Intel Xeon).", "HSE06-D3(BJ) single points on 4 structures in the DFT code, with a search for lower electronic states (152 atoms): 2,038 s on 16 vCPUs (AMD EPYC).", "ωB97M-V single points on 4 structures in the DFT code, with a search for lower electronic states (152 atoms): 16,599 s on 16 vCPUs (Intel Xeon).", "r²SCAN+rVV10 search for saddles and their ends in the DFT code, with the learned potential PET-MAD choosing the steps, 2 runs (152 atoms): 3,516 to 5,716 s each on 16 vCPUs (Intel Xeon).", "rev-vdW-DF2 single points on 5 structures in the DFT code, with a search for lower electronic states (152 atoms): 384 s on 16 vCPUs (AMD EPYC).", "optB88-vdW single points on 5 structures in the DFT code, with a search for lower electronic states (152 atoms): 1,052 s on 16 vCPUs (Intel Xeon).", "HSE06-D3(BJ) single points on 5 structures in the DFT code, with a search for lower electronic states (152 atoms): 7,771 s on 16 vCPUs (Intel Xeon).", "ωB97M-V single points on 5 structures in the DFT code, with a search for lower electronic states (152 atoms): 26,957 s on 16 vCPUs (Intel Xeon).", "rev-vdW-DF2 single points on 3 structures in the DFT code, with a search for lower electronic states (152 atoms): 656 s on 16 vCPUs (Intel Xeon).", "optB88-vdW single points on 3 structures in the DFT code, with a search for lower electronic states (152 atoms): 510 s on 16 vCPUs (Intel Xeon).", "HSE06-D3(BJ) single points on 3 structures in the DFT code, with a search for lower electronic states (152 atoms): 5,604 s on 16 vCPUs (Intel Xeon).", "a run of the DFT code that needed more memory (152 atoms): 579 s on 16 vCPUs (AMD EPYC).", "ωB97M-V single points on 3 structures in the DFT code, with a search for lower electronic states (152 atoms): 6,579 s on 32 vCPUs (Intel Xeon).", "r²SCAN+rVV10 force constants by finite differences in the DFT code, 39 runs (26 to 152 atoms): 346 to 2,157 s each on 16 vCPUs (AMD EPYC, Intel Xeon).", "HSE06-D3(BJ) single point, with a search for lower electronic states, 5 runs (146 to 152 atoms): 358 to 584 s each on 16 vCPUs (AMD EPYC).", "ωB97M-V single point, with a search for lower electronic states, 5 runs (146 to 152 atoms): 1,323 to 2,291 s each on 16 vCPUs (AMD EPYC, Intel Xeon).", "r²SCAN+rVV10 force constants by finite differences in the DFT code, 2 runs (6 to 11 atoms): 149 to 315 s each on 8 vCPUs (AMD EPYC, Intel Xeon)."]}